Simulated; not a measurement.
{"material": "amorphous As₄₇Se₅₃", "family": "selector and phase-change alloys", "design": {"base": "As", "second": "Se", "second_percent": 53, "third": null, "third_percent": 0, "fourth": null, "fourth_percent": 0}, "nominal_atomic_percent": {"As": 47.0, "Se": 53.0}, "method": "One cell of this glass, which learned potentials quenched from the melt and DFT then relaxed. One cell's values scatter about the glass's. The melts were cooled under a load, which was chosen to bring six trial glasses near their measured densities. So fast a quench leaves more disorder than a real glass has, and the composition may really crystallise or unmix. VASP then calculated the cells in r²SCAN+rVV10 at one k-point, without spin. A cell counts as relaxed if no force is over 0.15 eV/Å. A learned potential proposes how the ions follow a strain or a field, and directions in which it slides are pinned. That can leave one cell's modulus a fifth too high. The moduli are Voigt's averages, an upper bound. Neighbours are counted within 0.4 Å of the sum of their covalent radii but not across four-membered rings, and their means are over the atoms. The mean bond length averages each kind of bond's median. The formation energy is from the elements' crystals and molecules, whose runs had their own cutoff and k-meshes, with no correction. The electrons' responses are plain r²SCAN's. The spectrum is of independent electrons on a finer mesh, with the empty bands raised by HSE06's shift. Tauc's line is fitted where α is 100,000 to 400,000 per cm. The index is at 1550 nm, from that spectrum alone. The index leaves out the defects' absorption, below the Tauc gap or under 0.25 eV in r²SCAN. A nearly gapless cell's index can be a fifth from the others'.", "check_against_measurements": {"summary": "Against measurements on chalcogenide films and glasses, this method's mean error, and its root-mean-square error in a change, were: density 3% low and 4% (32 cases, and 1 with no value); Young's modulus 14% low and 20% (32 cases); index 7% high and 11% (18 cases); dielectric constant κ 4% high and 24% (8 cases, and 2 with no value); Tauc gap 22% low and 29% (27 cases). Over amorphous materials of all sorts, they were 1% high and 2% for 50 bond lengths, and 1% high and 13% for 53 coordination numbers. Between like materials the Tauc gap did no better than predicting no change. There were too few cases to judge dielectric constant κ. No formation energy or thermal conductivity was compared.", "properties": {"density": {"bar": "met", "least_change_taken_as_resolved": "10%"}, "Young's modulus": {"bar": "missed, with an error in a change of 20%, against a bar of 13% and 44% for predicting no change", "least_change_taken_as_resolved": "22%"}, "refractive index": {"bar": "missed, with an error in a change of 11%, against a bar of 3.5% and 22% for predicting no change", "least_change_taken_as_resolved": "13%"}, "mean bond length": {"bar": "missed, with an error in a change of 2.7% among films, against a bar of 2% and 22% for predicting no change", "least_change_taken_as_resolved": "4%"}, "mean coordination number": {"bar": "missed, with an error in a change of 13% (15% among films), against a bar of 10% and 69% for predicting no change", "least_change_taken_as_resolved": "17%"}}, "failed": {"Tauc gap, between like materials": "an error in a change of 29%, against a bar of 9% and 24% for predicting no change"}}, "atoms_in_the_cell": {"As": 46, "Se": 52}, "density_g_per_cm3": 4.487, "youngs_modulus_gpa": 15.359, "mean_coordination": 2.449, "mean_bond_length_angstrom": 2.433, "formation_energy_ev_per_atom": -0.019, "static_dielectric_constant": 13.004, "refractive_index": 3.009, "tauc_gap_ev": 1.316, "bulk_modulus_gpa": 13.548, "shear_modulus_gpa": 5.858, "electronic_dielectric_constant": 8.665, "hse06_gap_between_levels_at_gamma_ev": 1.131, "failures": [], "structure_from_the_learned_potential": {"cubic_cell_side_angstrom": 14.053, "positions_angstrom": {"As": [[2.707, 13.759, 13.766], [3.974, 11.934, 7.578], [1.576, 10.662, 9.222], [2.414, 8.265, 9.4], [6.02, 0.561, 1.496], [2.587, 3.54, 11.456], [4.056, 7.989, 1.977], [9.45, 9.619, 6.014], [11.824, 11.969, 1.064], [4.665, 11.339, 1.234], [10.521, 1.804, 12.081], [12.553, 10.129, 4.226], [1.725, 7.212, 1.572], [9.474, 13.629, 9.615], [12.693, 5.172, 5.108], [8.078, 2.158, 5.113], [7.421, 12.729, 8.427], [8.622, 6.937, 12.798], [9.278, 5.47, 3.381], [0.444, 0.225, 0.659], [8.249, 12.863, 13.477], [6.542, 3.536, 11.722], [0.841, 1.784, 11.25], [4.55, 10.532, 10.818], [6.84, 7.738, 11.245], [5.678, 3.786, 2.442], [3.392, 4.504, 3.138], [7.76, 4.751, 13.495], [1.816, 9.191, 5.905], [8.937, 1.784, 8.504], [0.641, 2.415, 3.838], [6.064, 9.4, 5.939], [4.588, 4.771, 8.79], [0.443, 3.008, 7.619], [9.13, 13.596, 2.888], [9.3, 12.066, 6.342], [10.098, 7.807, 9.902], [12.055, 7.271, 11.754], [6.353, 9.837, 12.463], [7.458, 4.314, 6.352], [13.524, 0.793, 6.931], [5.895, 6.108, 0.356], [12.76, 8.45, 1.159], [11.761, 4.661, 10.625], [13.555, 8.194, 10.013], [13.95, 5.926, 13.056]], "Se": [[11.509, 9.107, 13.184], [3.845, 6.722, 4.009], [13.848, 10.406, 10.815], [4.75, 9.006, 8.959], [8.251, 11.703, 1.574], [4.301, 13.315, 2.557], [10.899, 4.072, 12.821], [12.377, 3.035, 4.042], [5.098, 3.89, 6.557], [10.383, 5.767, 5.483], [8.102, 1.667, 11.698], [5.208, 12.633, 9.766], [7.17, 5.822, 4.472], [13.693, 11.432, 2.528], [7.787, 9.639, 4.248], [8.347, 11.035, 11.896], [1.124, 5.138, 10.508], [3.243, 0.03, 6.864], [1.896, 7.232, 7.338], [0.139, 8.301, 4.418], [1.323, 7.842, 13.328], [1.728, 3.531, 5.679], [2.016, 13.75, 11.48], [3.735, 10.041, 3.147], [5.532, 1.963, 3.938], [6.861, 4.738, 9.665], [0.061, 2.233, 13.522], [5.895, 13.369, 13.296], [3.747, 2.665, 9.516], [10.191, 1.843, 6.513], [12.789, 4.665, 7.473], [4.872, 6.853, 12.334], [4.9, 2.458, 0.519], [7.617, 7.74, 0.796], [6.702, 0.808, 7.735], [2.544, 5.037, 0.946], [10.835, 12.244, 8.182], [12.497, 6.115, 1.116], [7.773, 9.055, 7.669], [10.693, 12.651, 4.48], [9.769, 5.488, 9.525], [5.662, 11.808, 5.923], [13.247, 12.721, 13.36], [11.03, 0.183, 1.577], [11.047, 8.852, 2.853], [11.496, 2.307, 9.903], [0.323, 0.25, 4.781], [11.823, 8.337, 8.334], [9.101, 3.061, 3.129], [2.624, 11.38, 13.955], [0.334, 10.6, 7.158], [1.354, 14.019, 8.268]]}}, "structure_relaxed_by_dft": {"cubic_cell_side_angstrom": 14.086, "positions_angstrom": {"As": [[2.768, 13.72, 13.943], [3.944, 11.978, 7.65], [1.613, 10.7, 9.292], [2.397, 8.257, 9.454], [6.152, 0.555, 1.299], [2.675, 3.52, 11.513], [4.266, 7.986, 2.105], [9.381, 9.784, 5.943], [11.887, 12.063, 1.054], [4.808, 11.255, 1.365], [10.652, 1.85, 12.049], [12.606, 10.283, 4.297], [1.878, 7.467, 1.548], [9.553, 13.72, 9.603], [12.711, 5.121, 5.043], [7.981, 2.184, 5.078], [7.475, 12.829, 8.508], [8.628, 6.844, 12.708], [9.267, 5.506, 3.376], [0.482, 0.218, 0.752], [8.356, 12.847, 13.355], [6.555, 3.467, 11.681], [0.987, 1.729, 11.373], [4.57, 10.437, 10.844], [6.846, 7.686, 11.158], [5.494, 3.74, 2.311], [3.133, 4.408, 2.764], [7.759, 4.682, 13.47], [1.763, 9.273, 5.995], [8.957, 1.856, 8.489], [0.556, 2.137, 3.879], [6.034, 9.454, 5.949], [4.627, 4.845, 8.824], [0.53, 3.04, 7.623], [9.137, 13.578, 2.758], [9.183, 12.242, 6.259], [10.26, 7.757, 10.151], [12.073, 7.41, 11.923], [6.45, 9.793, 12.428], [7.453, 4.37, 6.328], [13.521, 0.825, 7.165], [5.909, 6.079, 0.268], [12.783, 8.555, 1.26], [11.906, 4.651, 10.491], [13.611, 8.319, 10.167], [14.02, 5.879, 13.387]], "Se": [[11.362, 9.145, 13.392], [3.494, 6.528, 3.904], [13.894, 10.57, 10.88], [4.734, 8.968, 8.936], [8.452, 11.643, 1.366], [4.624, 13.314, 2.623], [11.082, 4.113, 12.742], [12.374, 2.975, 3.985], [5.086, 3.985, 6.575], [10.406, 5.684, 5.487], [8.215, 1.657, 11.747], [5.211, 12.573, 9.848], [7.168, 5.888, 4.454], [13.749, 11.508, 2.51], [7.679, 9.802, 4.203], [8.354, 11.069, 11.715], [0.911, 4.926, 10.745], [3.213, 0.038, 6.957], [1.78, 7.275, 7.406], [0.089, 8.41, 4.471], [1.094, 8.008, 13.325], [1.784, 3.294, 5.608], [2.137, 13.691, 11.64], [3.921, 10.031, 3.336], [5.34, 2.086, 3.955], [6.915, 4.727, 9.671], [0.281, 2.267, 13.667], [5.976, 13.34, 13.296], [3.722, 2.748, 9.468], [10.125, 1.763, 6.435], [12.938, 4.733, 7.441], [4.878, 6.887, 12.286], [4.796, 2.337, 0.392], [7.664, 7.667, 0.708], [6.679, 0.876, 7.884], [2.485, 5.326, 0.579], [10.805, 12.385, 8.037], [12.543, 6.201, 1.318], [7.784, 9.061, 7.607], [10.652, 12.646, 4.372], [9.8, 5.503, 9.578], [5.702, 11.886, 6.038], [13.355, 12.81, 13.403], [11.045, 0.237, 1.499], [11.087, 8.981, 2.961], [11.579, 2.327, 9.833], [0.093, 0.081, 5.004], [11.919, 8.322, 8.477], [8.982, 3.084, 3.095], [2.724, 11.325, 0.084], [0.28, 10.647, 7.274], [1.368, 0.002, 8.442]]}}, "run_times": ["melt and quench on a learned NEP in LAMMPS, and an anneal on PET-MAD-S 1.6, 6 runs (98 to 102 atoms): 699 to 1,343 s each on 4 vCPUs (AMD EPYC, Intel Xeon).", "r²SCAN+rVV10 relaxation in VASP, 6 runs (98 to 102 atoms): 625 to 914 s each on 16 vCPUs (AMD EPYC, Intel Xeon).", "r²SCAN response to a field in VASP, 4 runs (98 to 102 atoms): 1,065 to 1,779 s each on 16 vCPUs (AMD EPYC, Intel Xeon).", "r²SCAN+rVV10 force constants in VASP, 4 runs (98 to 102 atoms): 441 to 704 s each on 16 vCPUs (AMD EPYC).", "r²SCAN+rVV10 elastic constants in VASP, 6 runs (98 to 102 atoms): 592 to 1,325 s each on 16 vCPUs (AMD EPYC, Intel Xeon).", "HSE06 levels in VASP, 4 runs (98 to 102 atoms): 174 to 189 s each on 16 vCPUs (AMD EPYC, Intel Xeon).", "r²SCAN optical spectrum in VASP, 4 runs (98 to 102 atoms): 357 to 457 s each on 16 vCPUs (Intel Xeon)."]}